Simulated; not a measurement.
{"formula": "TmFe4Si2", "space_group": "Pnnm", "property": "relaxed structure and formation energy", "method": {"name": "r²SCAN", "program": "our DFT code", "known_error": "On magnetic metals in our tests, it missed measured formation enthalpies by 0.08 eV per atom and volumes by 2% on average. Its competing phases and elements may have used one too. Put on one zero, their energies agreed within 0.13 meV per atom in nine of ten, but about one magnetic run in fifty ended in another state."}, "notes": ["A learned potential took the relaxation's first steps, and DFT finished it. No distortion of lower symmetry was looked for, except any that an order of spins or orbitals brings, so the crystal may be unstable against one.", "The hull is built from a list of measured and predicted phases of these elements, in the same method. Most of those were relaxed by a learned potential and then loosely by DFT, which in a few left the potential's cell as it was.", "The states at the Fermi level are averaged over about 0.1 eV.", "A label such as Fe1 counts that element's sites, in the structure's order.", "The formation energy is relative to hcp Tm (taken without spin, though weak 5d moments would lower it by about 25 meV per atom), ferromagnetic bcc Fe and diamond Si.", "Tm is calculated as trivalent, with its 4f electrons held in the core, so their moment and levels are left out. Its PAW file is pslibrary's, regenerated with an added f projector that was set by agreement with VASP.", "Holding 4f in the core leaves false steps in formation energy from one lanthanide to the next. The energy above the hull mostly cancels these steps. r²SCAN puts the magnetic metals Cr, Fe and Co too low in energy beside many of their compounds, so one that has been made can seem unstable, most of all where that element is among its competing phases. In our tests, the formation energies of CoSb, Co₂P, Zr₂Co, HfCo₂, FeGe, FeSi and Cr₃Si lay about 0.1 to 0.2 eV per atom above measured ones, but those of Pt's alloys with Cr or Fe (CrPt₃, FePt, FePt₃ and Fe₃Pt) lay about as far below. A frozen 4f shell overstates the lanthanides' contraction. In our r²SCAN tests against measured cells, insulators' volumes were typically 2% too large with Pr or Nd and 1 to 2% too small with Dy to Tm, against 0.5% too large with Y, La or Lu.", "r²SCAN can give a metal moments that are too large, or that the real one lacks, and can choose the wrong order."], "caution": "Some of these results are doubtful; see the notes after them.", "structure": {"cell": {"a": 6.478, "b": 7.535, "c": 3.992}, "sites": [["Tm", "2a", 0, 0, 0], ["Fe", "4g", 0.1467, 0.3762, 0], ["Fe", "4g", 0.4402, 0.1524, 0], ["Si", "4g", 0.2477, 0.6842, 0]], "relaxed_in": "r²SCAN", "before_relaxation": {"source": "a calculated one from the Materials Project", "space_group": "P4_2/mnm", "cell": {"a": 7.04, "c": 3.762}, "sites": [["Tm", "2a", 0, 0, 0], ["Fe", "8i", 0.1472, 0.5862, 0], ["Si", "4f", 0.2807, 0.2807, 0]]}}, "values": {"formation_energy_eV_per_atom": -0.407, "energy_above_hull_meV_per_atom": 12, "band_gap_eV": 0.0, "states_at_fermi_level_per_eV_per_atom": 0.41, "unenhanced_sommerfeld_coefficient_mJ_per_K2_per_mol_of_atoms": 0.97, "density_g_per_cm3": 7.64, "volume_Å3_per_atom": 13.92, "magnetic_order_without_4f_moments": "ferromagnetic", "kind_of_order_is_decided_in_this_method": false, "net_moment_without_4f_moments_μB_per_formula_unit": 9.02, "dimensions_of_bonding": 3, "is_polar": false, "nearest_neighbours_Å": {"Fe–Si": 2.35, "Tm–Si": 2.87}, "neighbours": {"Tm": "6 Si (2 at 2.87 and 4 at 2.93 Å) and 12 Fe at 2.99 to 3.32 Å", "Fe1": "4 Si (1 at 2.41, 2 at 2.56 and 1 at 2.60 Å), 6 Fe at 2.41 to 2.94 Å and 3 Tm (1 at 2.99 and 2 at 3.18 Å)", "Fe2": "3 Si (2 at 2.35 and 1 at 2.37 Å), 6 Fe (4 at 2.41 to 2.54 and 2 at 2.94 Å) and 3 Tm (1 at 3.07 and 2 at 3.32 Å)", "Si": "7 Fe at 2.35 to 2.60 Å and 3 Tm (1 at 2.87 and 2 at 2.93 Å)"}, "shortest_distances_of_other_pairs_Å": {"Si–Si": 3.93, "Tm–Tm": 3.99}, "lowest_mixture_of_other_formulas": [{"formula": "TmFe2Si2", "space_group": "I4/mmm", "share_of_atoms": 0.714, "formation_energy_eV_per_atom": -0.587, "structure_is_from": "the Materials Project"}, {"formula": "Fe", "share_of_atoms": 0.286}], "energy_above_that_mixture_meV_per_atom": 12}, "notes_on_the_results": {"notes": ["The crystal's relaxation began in space group P4_2/mnm with 14 atoms in the primitive cell, and didn't keep that symmetry.", "No other structure of this formula was found to lie lower.", "The magnetic order is undecided, since the lowest states are too close to rank with confidence."]}, "run_times": {"relaxation_and_ground_state": ["The learned potential PET-OMat, first guess at the structure, which DFT may not use (14 atoms): 15 s on 4 vCPUs (Intel Xeon).", "Our DFT code, r²SCAN single point, 5 runs (14 atoms): from 15 s (48 k-points, spin-polarised) to 27 s (216 k-points, spin-polarised, light settings) on 4 vCPUs (AMD EPYC), summing to 1.7 min.", "Our DFT code, r²SCAN single point, 36 runs (spin-polarised): from 8 s (14 atoms, 216 k-points, light settings) to 71 s (28 atoms, 264 k-points) on 16 vCPUs, summing to 13 min.", "Our DFT code, r²SCAN relaxation, 12 runs (spin-polarised): from 12 s (14 atoms, 192 k-points, 2 steps) to 83 s (28 atoms, 108 k-points, 9 steps) on 16 vCPUs (AMD EPYC), summing to 7.7 min.", "Our DFT code, r²SCAN single point with band energies (14 atoms, 448 k-points, bands at 204 k-points, spin-polarised): 37 s on 16 vCPUs (AMD EPYC).", "Together these used 5.9 vCPU-hours."]}}